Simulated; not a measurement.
{"material": "monolayer MoTe₂ on NiSi₂(110)", "family": "contacts to monolayer semiconductors", "design": {"channel": "MoTe2", "contact": "NiSi2", "face": "(110)"}, "system": "monolayer MoTe₂ on NiSi₂(110)", "channel": "MoTe₂", "contact": "NiSi₂", "contact_structure": "fluorite", "contact_face": "(110)", "method": "One unstrained sheet on a slab of the contact, relaxed in r²SCAN+rVV10 by our DFT code, with 0.1 eV of Gaussian smearing, from a structure that the learned potential PET-MAD had chosen and relaxed. The free sheet's HSE06 band edges, with spin–orbit shifts from r²SCAN in VASP, are placed by the electrostatic potential at the sheet's innermost atoms. The values are the cells' weighted mean.", "check_against_measurements": {"summary": "Against published spectra of 18 monolayers on clean conductors (such as those of Bruix et al.), hole barriers were 0.20 eV off (root mean square, and 0.64 at worst), and the change from one channel to another 0.13 eV off, while three monolayer transistors' electron barriers (Xing et al. and Liu et al.) were 0.16 to 0.63 eV under the calculated ones. The change from one contact to another is much less sure: in those spectra it was 0.23 eV off, no better than predicting no change (0.20), and in devices, mostly of thicker flakes that were calculated as one sheet, it was 0.34 eV off against 0.42, a gain that rests on one laboratory's series, with only 5 of 14 large calculated changes measured at half their size or more. One more measured contact gave no result, as its relaxation didn't settle. A later comparison, with one spectrum each of MoSSe, WSSe, PtTe₂, phosphorene, arsenene and PbI₂ (such as that of Sakano et al.), was worse: their hole barriers were 0.38 eV off (0.73 for phosphorene), and a change of channel 0.41 eV, against 0.73 for predicting none. Beyond those, only the dichalcogenides of Mo and W, PtSe₂, InSe and GaSe were compared. The other properties, the metallic compounds and most of the other contacts weren't.", "properties": {"electron barrier": {"bar": "missed, with an error of 0.23 eV in a change of contact in spectra, against 0.20 for predicting no change, though it met the bar in devices and, over all the spectra, for a change of channel", "least_change_taken_as_resolved": "0.45 eV"}, "hole barrier": {"bar": "missed, with an error of 0.23 eV in a change of contact in spectra, against 0.20 for predicting no change, though it met the bar in devices and, over all the spectra, for a change of channel", "least_change_taken_as_resolved": "0.45 eV"}}, "failed": {"a barrier's change between two contacts, against spectra": "an error in a change of 0.23 eV, against a bar of 0.40 and 0.20 for predicting no change, though it beat that against devices"}}, "limits": "This is an ideal, clean and static contact to an undoped sheet, unlike a metal that is evaporated straight onto one. The free sheet's edges are moved rigidly, which leaves out the contact's screening of the gap and the mixing of their states. Barriers read from transistors can be far lower. Only pure Fe, Co and Ni have spin, and no charge density wave is looked for, though a contact's free top layer can relax into one. The sheet can shift one thin slab's work function by up to about 0.3 eV.", "definitions": "The electron barrier is the sheet's conduction edge less the Fermi level, and the hole barrier the Fermi level less its valence edge. The spacing is between the two facing planes of atoms. The work of separation parts the two without letting either relax.", "free_sheet": {"structure": "2H", "lattice_A": [3.539, 3.539], "ionisation_energy_eV": 5.079, "electron_affinity_eV": 3.703}, "values": {"electron_barrier_eV": 0.797, "hole_barrier_eV": 0.578, "work_function_of_slab_underside_eV": 4.837, "vacuum_level_change_on_adding_sheet_eV": -0.332, "rigid_work_of_separation_J_per_m2": 0.397, "spacing_between_outer_planes_A": 3.41}, "cells": [{"contact_thickness": "5 planes", "contact_strains": [0.0076, -0.0216], "area_A2": 140.99, "weight": 0.5, "values": {"electron_barrier_eV": 0.903, "hole_barrier_eV": 0.473, "work_function_of_slab_underside_eV": 4.945, "vacuum_level_change_on_adding_sheet_eV": -0.336, "rigid_work_of_separation_J_per_m2": 0.387, "spacing_between_outer_planes_A": 3.447}, "largest_force_eV_per_A": 0.006, "structure_from_learned_potential": {"cell_A": [[-1.769, 9.194, 0.0], [-14.155, -6.129, 0.0], [0.0, 0.0, 28.724]], "symbols": ["Mo", "Te", "Te", "Mo", "Te", "Te", "Mo", "Te", "Te", "Mo", "Te", "Te", "Mo", "Te", "Te", "Mo", "Te", "Te", "Mo", "Te", "Te", "Mo", "Te", "Te", "Mo", "Te", "Te", "Mo", "Te", "Te", "Mo", "Te", "Te", "Mo", "Te", "Te", "Mo", "Te", "Te", "Si", "Si", "Si", "Si", "Si", "Si", "Si", "Si", "Si", "Si", "Si", "Si", "Si", "Si", "Ni", "Ni", "Ni", "Ni", "Ni", "Ni", "Ni", "Si", "Si", "Si", "Si", "Si", "Si", "Si", "Si", "Si", "Si", "Si", "Si", "Si", "Si", "Ni", "Ni", "Ni", "Ni", "Ni", "Ni", "Ni", "Si", "Si", "Si", "Si", "Si", "Si", "Si", "Si", "Si", "Si", "Si", "Si", "Si", "Si", "Ni", "Ni", "Ni", "Ni", "Ni", "Ni", "Ni", "Si", "Si", "Si", "Si", "Si", "Si", "Si", "Si", "Si", "Si", "Si", "Si", "Si", "Si", "Ni", "Ni", "Ni", "Ni", "Ni", "Ni", "Ni", "Si", "Si", "Si", "Si", "Si", "Si", "Si", "Si", "Si", "Si", "Si", "Si", "Si", "Si", "Ni", "Ni", "Ni", "Ni", "Ni", "Ni", "Ni"], "positions_A": [[-25.72, -3.299, 19.903], [-25.731, -1.259, 21.701], [-25.723, -1.25, 18.119], [-27.5, -0.23, 19.902], [-27.497, 1.811, 21.696], [-27.482, 1.808, 18.089], [-22.187, -3.294, 19.912], [-22.186, -1.259, 21.716], [-22.177, -1.241, 18.113], [-23.952, -0.234, 19.922], [-23.964, 1.809, 21.713], [-23.947, 1.805, 18.124], [-25.727, 2.836, 19.903], [-25.727, 4.873, 21.702], [-25.711, 4.881, 18.092], [-20.418, -0.231, 19.925], [-20.415, 1.808, 21.724], [-20.414, 1.821, 18.127], [-22.186, 2.83, 19.93], [-22.191, 4.876, 21.716], [-22.186, 4.862, 18.119], [-16.888, -0.232, 19.907], [-16.874, 1.806, 21.706], [-16.892, 1.809, 18.1], [-18.65, 2.833, 19.928], [-18.644, 4.878, 21.715], [-18.652, 4.874, 18.124], [-20.422, 5.895, 19.921], [-20.414, 7.938, 21.712], [-20.428, 7.929, 18.108], [-13.338, -0.234, 19.898], [-13.34, 1.808, 21.689], [-13.348, 1.815, 18.11], [-15.119, 2.834, 19.901], [-15.108, 4.873, 21.7], [-15.11, 4.875, 18.094], [-16.88, 5.897, 19.913], [-16.875, 7.943, 21.696], [-16.89, 7.938, 18.111], [-12.712, -2.608, 14.756], [-6.378, -1.285, 14.767], [-11.196, 0.895, 14.752], [-0.065, 0.022, 14.766], [-4.858, 2.222, 14.78], [-9.673, 4.4, 14.759], [-3.342, 5.72, 14.778], [-8.639, -0.233, 14.776], [-2.32, 1.08, 14.789], [-7.122, 3.271, 14.772], [-10.158, -3.735, 14.789], [-0.805, 4.582, 14.797], [-5.604, 6.772, 14.774], [-13.444, 1.957, 14.795], [-1.314, 6.904, 14.683], [-9.156, 2.083, 14.712], [-12.184, -4.922, 14.694], [-2.834, 3.405, 14.683], [-7.639, 5.588, 14.707], [-10.67, -1.42, 14.71], [-4.352, -0.099, 14.694], [-12.765, 3.721, 12.859], [-6.446, 5.035, 12.859], [-9.479, -1.97, 12.859], [-14.282, 0.219, 12.859], [-3.16, -0.657, 12.859], [-7.962, 1.532, 12.859], [-1.643, 2.846, 12.859], [-7.078, -3.065, 12.859], [-2.528, 7.443, 12.859], [-5.561, 0.438, 12.859], [-10.364, 2.627, 12.859], [-13.397, -4.378, 12.859], [-4.044, 3.94, 12.859], [-11.88, -0.876, 12.859], [-13.839, -2.08, 12.727], [-7.52, -0.766, 12.727], [-12.323, 1.423, 12.727], [-1.201, 0.547, 12.727], [-6.003, 2.736, 12.727], [-10.806, 4.925, 12.727], [-4.487, 6.239, 12.727], [-11.122, 0.876, 10.882], [-4.803, 2.189, 10.882], [-9.605, 4.378, 10.882], [-12.638, -2.627, 10.882], [-3.286, 5.692, 10.882], [-6.319, -1.313, 10.882], [0.0, 0.0, 10.882], [-7.204, 3.284, 10.882], [-0.885, 4.597, 10.882], [-5.687, 6.786, 10.882], [-8.721, -0.219, 10.882], [-13.523, 1.97, 10.882], [-2.401, 1.094, 10.882], [-10.237, -3.721, 10.882], [-12.196, -4.925, 10.895], [-7.646, 5.582, 10.895], [-10.68, -1.423, 10.895], [-1.327, 6.896, 10.895], [-4.36, -0.11, 10.895], [-9.163, 2.08, 10.895], [-2.844, 3.393, 10.895], [-9.479, -1.97, 8.935], [-3.16, -0.657, 8.935], [-7.962, 1.532, 8.935], [-12.765, 3.721, 8.935], [-1.643, 2.846, 8.935], [-6.446, 5.035, 8.935], [-14.282, 0.219, 8.935], [-5.561, 0.438, 8.935], [-13.397, -4.378, 8.935], [-4.044, 3.94, 8.935], [-7.078, -3.065, 8.935], [-11.88, -0.876, 8.935], [-2.528, 7.443, 8.935], [-10.364, 2.627, 8.935], [-12.323, 1.423, 9.03], [-6.003, 2.736, 9.03], [-10.806, 4.925, 9.03], [-13.839, -2.08, 9.03], [-4.487, 6.239, 9.03], [-7.52, -0.766, 9.03], [-1.201, 0.547, 9.03], [-9.605, 4.378, 7.0], [-3.286, 5.692, 7.0], [-6.319, -1.313, 7.0], [-11.122, 0.876, 7.0], [0.0, 0.0, 7.0], [-4.803, 2.189, 7.0], [-12.638, -2.627, 7.0], [-5.687, 6.786, 7.0], [-13.523, 1.97, 7.0], [-2.401, 1.094, 7.0], [-7.204, 3.284, 7.0], [-10.237, -3.721, 7.0], [-0.885, 4.597, 7.0], [-8.721, -0.219, 7.0], [-10.68, -1.423, 7.121], [-4.36, -0.11, 7.121], [-9.163, 2.08, 7.121], [-12.196, -4.925, 7.121], [-2.844, 3.393, 7.121], [-7.646, 5.582, 7.121], [-1.327, 6.896, 7.121]]}, "structure_after_dft": {"cell_A": [[-1.769, 9.194, 0.0], [-14.155, -6.129, 0.0], [0.0, 0.0, 28.724]], "symbols": ["Mo", "Te", "Te", "Mo", "Te", "Te", "Mo", "Te", "Te", "Mo", "Te", "Te", "Mo", "Te", "Te", "Mo", "Te", "Te", "Mo", "Te", "Te", "Mo", "Te", "Te", "Mo", "Te", "Te", "Mo", "Te", "Te", "Mo", "Te", "Te", "Mo", "Te", "Te", "Mo", "Te", "Te", "Si", "Si", "Si", "Si", "Si", "Si", "Si", "Si", "Si", "Si", "Si", "Si", "Si", "Si", "Ni", "Ni", "Ni", "Ni", "Ni", "Ni", "Ni", "Si", "Si", "Si", "Si", "Si", "Si", "Si", "Si", "Si", "Si", "Si", "Si", "Si", "Si", "Ni", "Ni", "Ni", "Ni", "Ni", "Ni", "Ni", "Si", "Si", "Si", "Si", "Si", "Si", "Si", "Si", "Si", "Si", "Si", "Si", "Si", "Si", "Ni", "Ni", "Ni", "Ni", "Ni", "Ni", "Ni", "Si", "Si", "Si", "Si", "Si", "Si", "Si", "Si", "Si", "Si", "Si", "Si", "Si", "Si", "Ni", "Ni", "Ni", "Ni", "Ni", "Ni", "Ni", "Si", "Si", "Si", "Si", "Si", "Si", "Si", "Si", "Si", "Si", "Si", "Si", "Si", "Si", "Ni", "Ni", "Ni", "Ni", "Ni", "Ni", "Ni"], "positions_A": [[-25.709, -3.299, 19.957], [-25.722, -1.256, 21.753], [-25.712, -1.253, 18.177], [-27.486, -0.227, 19.951], [-27.479, 1.816, 21.744], [-27.47, 1.814, 18.138], [-22.17, -3.284, 19.955], [-22.17, -1.247, 21.758], [-22.167, -1.229, 18.156], [-23.943, -0.232, 19.971], [-23.955, 1.813, 21.762], [-23.936, 1.803, 18.177], [-25.71, 2.84, 19.949], [-25.708, 4.881, 21.747], [-25.699, 4.89, 18.143], [-20.404, -0.217, 19.964], [-20.402, 1.82, 21.765], [-20.407, 1.835, 18.167], [-22.178, 2.834, 19.978], [-22.184, 4.882, 21.764], [-22.174, 4.864, 18.173], [-16.879, -0.226, 19.964], [-16.869, 1.817, 21.757], [-16.879, 1.81, 18.156], [-18.636, 2.844, 19.966], [-18.633, 4.886, 21.76], [-18.645, 4.891, 18.172], [-20.414, 5.901, 19.973], [-20.411, 7.948, 21.762], [-20.416, 7.934, 18.166], [-13.322, -0.234, 19.951], [-13.331, 1.81, 21.745], [-13.337, 1.816, 18.175], [-15.108, 2.838, 19.956], [-15.096, 4.88, 21.75], [-15.098, 4.876, 18.145], [-16.864, 5.9, 19.958], [-16.865, 7.946, 21.748], [-16.88, 7.948, 18.173], [-12.719, -2.603, 14.721], [-6.384, -1.283, 14.733], [-11.202, 0.899, 14.72], [-0.073, 0.026, 14.728], [-4.864, 2.221, 14.739], [-9.678, 4.404, 14.724], [-3.35, 5.721, 14.737], [-8.631, -0.233, 14.739], [-2.318, 1.072, 14.744], [-7.115, 3.265, 14.738], [-10.148, -3.735, 14.744], [-0.802, 4.578, 14.749], [-5.601, 6.763, 14.739], [-13.438, 1.955, 14.749], [-1.316, 6.903, 14.667], [-9.157, 2.082, 14.686], [-12.187, -4.92, 14.674], [-2.833, 3.4, 14.667], [-7.639, 5.585, 14.681], [-10.672, -1.42, 14.683], [-4.351, -0.104, 14.673], [-12.765, 3.721, 12.828], [-6.446, 5.035, 12.828], [-9.479, -1.97, 12.828], [-14.282, 0.219, 12.828], [-3.16, -0.657, 12.828], [-7.962, 1.532, 12.828], [-1.643, 2.846, 12.828], [-7.078, -3.065, 12.828], [-2.528, 7.443, 12.828], [-5.561, 0.438, 12.828], [-10.364, 2.627, 12.828], [-13.397, -4.378, 12.828], [-4.044, 3.94, 12.828], [-11.88, -0.876, 12.828], [-13.839, -2.08, 12.714], [-7.52, -0.766, 12.714], [-12.323, 1.423, 12.714], [-1.201, 0.547, 12.714], [-6.003, 2.736, 12.714], [-10.806, 4.925, 12.714], [-4.487, 6.239, 12.714], [-11.122, 0.876, 10.859], [-4.803, 2.189, 10.859], [-9.605, 4.378, 10.859], [-12.638, -2.627, 10.859], [-3.286, 5.692, 10.859], [-6.319, -1.313, 10.859], [0.0, 0.0, 10.859], [-7.204, 3.284, 10.859], [-0.885, 4.597, 10.859], [-5.687, 6.786, 10.859], [-8.721, -0.219, 10.859], [-13.523, 1.97, 10.859], [-2.401, 1.094, 10.859], [-10.237, -3.721, 10.859], [-12.196, -4.925, 10.871], [-7.646, 5.582, 10.871], [-10.68, -1.423, 10.871], [-1.327, 6.896, 10.871], [-4.36, -0.11, 10.871], [-9.163, 2.08, 10.871], [-2.844, 3.393, 10.871], [-9.479, -1.97, 8.92], [-3.16, -0.657, 8.92], [-7.962, 1.532, 8.92], [-12.765, 3.721, 8.92], [-1.643, 2.846, 8.92], [-6.446, 5.035, 8.92], [-14.282, 0.219, 8.92], [-5.561, 0.438, 8.92], [-13.397, -4.378, 8.92], [-4.044, 3.94, 8.92], [-7.078, -3.065, 8.92], [-11.88, -0.876, 8.92], [-2.528, 7.443, 8.92], [-10.364, 2.627, 8.92], [-12.323, 1.423, 8.999], [-6.003, 2.736, 8.999], [-10.806, 4.925, 8.999], [-13.839, -2.08, 8.999], [-4.487, 6.239, 8.999], [-7.52, -0.766, 8.999], [-1.201, 0.547, 8.999], [-9.605, 4.378, 7.013], [-3.286, 5.692, 7.013], [-6.319, -1.313, 7.013], [-11.122, 0.876, 7.013], [0.0, 0.0, 7.013], [-4.803, 2.189, 7.013], [-12.638, -2.627, 7.013], [-5.687, 6.786, 7.013], [-13.523, 1.97, 7.013], [-2.401, 1.094, 7.013], [-7.204, 3.284, 7.013], [-10.237, -3.721, 7.013], [-0.885, 4.597, 7.013], [-8.721, -0.219, 7.013], [-10.68, -1.423, 7.094], [-4.36, -0.11, 7.094], [-9.163, 2.08, 7.094], [-12.196, -4.925, 7.094], [-2.844, 3.393, 7.094], [-7.646, 5.582, 7.094], [-1.327, 6.896, 7.094]]}}, {"contact_thickness": "6 planes", "contact_strains": [0.0076, -0.0216], "area_A2": 140.99, "weight": 0.5, "values": {"electron_barrier_eV": 0.692, "hole_barrier_eV": 0.684, "work_function_of_slab_underside_eV": 4.728, "vacuum_level_change_on_adding_sheet_eV": -0.329, "rigid_work_of_separation_J_per_m2": 0.407, "spacing_between_outer_planes_A": 3.374}, "largest_force_eV_per_A": 0.004, "structure_from_learned_potential": {"cell_A": [[-1.769, 9.194, 0.0], [-14.155, -6.129, 0.0], [0.0, 0.0, 30.616]], "symbols": ["Mo", "Te", "Te", "Mo", "Te", "Te", "Mo", "Te", "Te", "Mo", "Te", "Te", "Mo", "Te", "Te", "Mo", "Te", "Te", "Mo", "Te", "Te", "Mo", "Te", "Te", "Mo", "Te", "Te", "Mo", "Te", "Te", "Mo", "Te", "Te", "Mo", "Te", "Te", "Mo", "Te", "Te", "Si", "Si", "Si", "Si", "Si", "Si", "Si", "Si", "Si", "Si", "Si", "Si", "Si", "Si", "Ni", "Ni", "Ni", "Ni", "Ni", "Ni", "Ni", "Si", "Si", "Si", "Si", "Si", "Si", "Si", "Si", "Si", "Si", "Si", "Si", "Si", "Si", "Ni", "Ni", "Ni", "Ni", "Ni", "Ni", "Ni", "Si", "Si", "Si", "Si", "Si", "Si", "Si", "Si", "Si", "Si", "Si", "Si", "Si", "Si", "Ni", "Ni", "Ni", "Ni", "Ni", "Ni", "Ni", "Si", "Si", "Si", "Si", "Si", "Si", "Si", "Si", "Si", "Si", "Si", "Si", "Si", "Si", "Ni", "Ni", "Ni", "Ni", "Ni", "Ni", "Ni", "Si", "Si", "Si", "Si", "Si", "Si", "Si", "Si", "Si", "Si", "Si", "Si", "Si", "Si", "Ni", "Ni", "Ni", "Ni", "Ni", "Ni", "Ni", "Si", "Si", "Si", "Si", "Si", "Si", "Si", "Si", "Si", "Si", "Si", "Si", "Si", "Si", "Ni", "Ni", "Ni", "Ni", "Ni", "Ni", "Ni"], "positions_A": [[-26.768, -1.191, 21.801], [-26.765, 0.841, 23.609], [-26.757, 0.865, 20.002], [-28.53, 1.866, 21.816], [-28.543, 3.912, 23.603], [-28.526, 3.903, 20.017], [-23.232, -1.2, 21.813], [-23.226, 0.842, 23.605], [-23.235, 0.836, 20.005], [-24.998, 1.871, 21.818], [-24.996, 3.909, 23.616], [-24.992, 3.921, 20.02], [-26.765, 4.931, 21.82], [-26.772, 6.978, 23.604], [-26.765, 6.963, 20.01], [-21.464, 1.864, 21.805], [-21.453, 3.903, 23.604], [-21.464, 3.905, 20.001], [-23.228, 4.932, 21.821], [-23.223, 6.977, 23.607], [-23.232, 6.972, 20.018], [-17.911, 1.861, 21.794], [-17.914, 3.902, 23.589], [-17.924, 3.911, 20.012], [-19.694, 4.931, 21.802], [-19.684, 6.971, 23.598], [-19.682, 6.966, 19.99], [-21.455, 7.991, 21.806], [-21.45, 10.036, 23.592], [-21.467, 10.034, 20.009], [-14.381, 1.873, 21.793], [-14.376, 3.908, 23.595], [-14.368, 3.921, 19.98], [-16.141, 4.928, 21.801], [-16.152, 6.97, 23.597], [-16.144, 6.976, 20.018], [-17.922, 7.998, 21.797], [-17.915, 10.039, 23.591], [-17.904, 10.035, 19.979], [-12.711, -2.601, 16.646], [-6.383, -1.282, 16.661], [-11.185, 0.908, 16.657], [-0.079, 0.024, 16.636], [-4.876, 2.216, 16.646], [-9.665, 4.414, 16.669], [-3.368, 5.717, 16.64], [-8.634, -0.24, 16.659], [-2.32, 1.077, 16.677], [-7.12, 3.263, 16.675], [-10.151, -3.742, 16.652], [-0.802, 4.579, 16.668], [-5.606, 6.767, 16.681], [-13.438, 1.95, 16.655], [-1.321, 6.898, 16.628], [-9.155, 2.088, 16.603], [-12.191, -4.924, 16.628], [-2.834, 3.397, 16.613], [-7.636, 5.592, 16.594], [-10.674, -1.42, 16.618], [-4.348, -0.102, 16.598], [-12.765, 3.721, 14.773], [-6.446, 5.035, 14.773], [-9.479, -1.97, 14.773], [-14.282, 0.219, 14.773], [-3.16, -0.657, 14.773], [-7.962, 1.532, 14.773], [-1.643, 2.846, 14.773], [-7.078, -3.065, 14.773], [-2.528, 7.443, 14.773], [-5.561, 0.438, 14.773], [-10.364, 2.627, 14.773], [-13.397, -4.378, 14.773], [-4.044, 3.94, 14.773], [-11.88, -0.876, 14.773], [-13.839, -2.08, 14.596], [-7.52, -0.766, 14.596], [-12.323, 1.423, 14.596], [-1.201, 0.547, 14.596], [-6.003, 2.736, 14.596], [-10.806, 4.925, 14.596], [-4.487, 6.239, 14.596], [-11.122, 0.876, 12.761], [-4.803, 2.189, 12.761], [-9.605, 4.378, 12.761], [-12.638, -2.627, 12.761], [-3.286, 5.692, 12.761], [-6.319, -1.313, 12.761], [0.0, 0.0, 12.761], [-7.204, 3.284, 12.761], [-0.885, 4.597, 12.761], [-5.687, 6.786, 12.761], [-8.721, -0.219, 12.761], [-13.523, 1.97, 12.761], [-2.401, 1.094, 12.761], [-10.237, -3.721, 12.761], [-12.196, -4.925, 12.823], [-7.646, 5.582, 12.823], [-10.68, -1.423, 12.823], [-1.327, 6.896, 12.823], [-4.36, -0.11, 12.823], [-9.163, 2.08, 12.823], [-2.844, 3.393, 12.823], [-9.479, -1.97, 10.896], [-3.16, -0.657, 10.896], [-7.962, 1.532, 10.896], [-12.765, 3.721, 10.896], [-1.643, 2.846, 10.896], [-6.446, 5.035, 10.896], [-14.282, 0.219, 10.896], [-5.561, 0.438, 10.896], [-13.397, -4.378, 10.896], [-4.044, 3.94, 10.896], [-7.078, -3.065, 10.896], [-11.88, -0.876, 10.896], [-2.528, 7.443, 10.896], [-10.364, 2.627, 10.896], [-12.323, 1.423, 10.842], [-6.003, 2.736, 10.842], [-10.806, 4.925, 10.842], [-13.839, -2.08, 10.842], [-4.487, 6.239, 10.842], [-7.52, -0.766, 10.842], [-1.201, 0.547, 10.842], [-9.605, 4.378, 8.903], [-3.286, 5.692, 8.903], [-6.319, -1.313, 8.903], [-11.122, 0.876, 8.903], [0.0, 0.0, 8.903], [-4.803, 2.189, 8.903], [-12.638, -2.627, 8.903], [-5.687, 6.786, 8.903], [-13.523, 1.97, 8.903], [-2.401, 1.094, 8.903], [-7.204, 3.284, 8.903], [-10.237, -3.721, 8.903], [-0.885, 4.597, 8.903], [-8.721, -0.219, 8.903], [-10.68, -1.423, 9.052], [-4.36, -0.11, 9.052], [-9.163, 2.08, 9.052], [-12.196, -4.925, 9.052], [-2.844, 3.393, 9.052], [-7.646, 5.582, 9.052], [-1.327, 6.896, 9.052], [-7.962, 1.532, 7.0], [-1.643, 2.846, 7.0], [-6.446, 5.035, 7.0], [-9.479, -1.97, 7.0], [-14.282, 0.219, 7.0], [-3.16, -0.657, 7.0], [-12.765, 3.721, 7.0], [-4.044, 3.94, 7.0], [-11.88, -0.876, 7.0], [-2.528, 7.443, 7.0], [-5.561, 0.438, 7.0], [-10.364, 2.627, 7.0], [-13.397, -4.378, 7.0], [-7.078, -3.065, 7.0], [-10.806, 4.925, 7.093], [-4.487, 6.239, 7.093], [-7.52, -0.766, 7.093], [-12.323, 1.423, 7.093], [-1.201, 0.547, 7.093], [-6.003, 2.736, 7.093], [-13.839, -2.08, 7.093]]}, "structure_after_dft": {"cell_A": [[-1.769, 9.194, 0.0], [-14.155, -6.129, 0.0], [0.0, 0.0, 30.616]], "symbols": ["Mo", "Te", "Te", "Mo", "Te", "Te", "Mo", "Te", "Te", "Mo", "Te", "Te", "Mo", "Te", "Te", "Mo", "Te", "Te", "Mo", "Te", "Te", "Mo", "Te", "Te", "Mo", "Te", "Te", "Mo", "Te", "Te", "Mo", "Te", "Te", "Mo", "Te", "Te", "Mo", "Te", "Te", "Si", "Si", "Si", "Si", "Si", "Si", "Si", "Si", "Si", "Si", "Si", "Si", "Si", "Si", "Ni", "Ni", "Ni", "Ni", "Ni", "Ni", "Ni", "Si", "Si", "Si", "Si", "Si", "Si", "Si", "Si", "Si", "Si", "Si", "Si", "Si", "Si", "Ni", "Ni", "Ni", "Ni", "Ni", "Ni", "Ni", "Si", "Si", "Si", "Si", "Si", "Si", "Si", "Si", "Si", "Si", "Si", "Si", "Si", "Si", "Ni", "Ni", "Ni", "Ni", "Ni", "Ni", "Ni", "Si", "Si", "Si", "Si", "Si", "Si", "Si", "Si", "Si", "Si", "Si", "Si", "Si", "Si", "Ni", "Ni", "Ni", "Ni", "Ni", "Ni", "Ni", "Si", "Si", "Si", "Si", "Si", "Si", "Si", "Si", "Si", "Si", "Si", "Si", "Si", "Si", "Ni", "Ni", "Ni", "Ni", "Ni", "Ni", "Ni", "Si", "Si", "Si", "Si", "Si", "Si", "Si", "Si", "Si", "Si", "Si", "Si", "Si", "Si", "Ni", "Ni", "Ni", "Ni", "Ni", "Ni", "Ni"], "positions_A": [[-26.742, -1.172, 21.779], [-26.74, 0.861, 23.588], [-26.74, 0.89, 19.983], [-28.514, 1.875, 21.804], [-28.53, 3.923, 23.59], [-28.505, 3.904, 20.005], [-23.216, -1.19, 21.801], [-23.212, 0.858, 23.59], [-23.219, 0.842, 19.992], [-24.974, 1.892, 21.793], [-24.972, 3.928, 23.595], [-24.978, 3.948, 20.001], [-26.751, 4.94, 21.808], [-26.758, 6.991, 23.591], [-26.747, 6.968, 20.0], [-21.448, 1.874, 21.791], [-21.435, 3.918, 23.584], [-21.445, 3.908, 19.979], [-23.202, 4.946, 21.796], [-23.201, 6.989, 23.588], [-23.214, 6.996, 20.008], [-17.888, 1.868, 21.781], [-17.9, 3.912, 23.576], [-17.9, 3.918, 20.008], [-19.674, 4.938, 21.781], [-19.66, 6.982, 23.574], [-19.66, 6.974, 19.963], [-21.428, 8.0, 21.786], [-21.433, 10.046, 23.577], [-21.446, 10.05, 20.009], [-14.355, 1.886, 21.77], [-14.351, 3.922, 23.573], [-14.346, 3.942, 19.964], [-16.122, 4.936, 21.791], [-16.139, 6.98, 23.584], [-16.12, 6.976, 20.007], [-17.897, 8.007, 21.772], [-17.888, 10.049, 23.567], [-17.881, 10.05, 19.956], [-12.71, -2.604, 16.612], [-6.382, -1.288, 16.617], [-11.185, 0.9, 16.621], [-0.077, 0.022, 16.605], [-4.874, 2.213, 16.606], [-9.665, 4.404, 16.624], [-3.364, 5.715, 16.602], [-8.643, -0.248, 16.617], [-2.324, 1.078, 16.63], [-7.128, 3.259, 16.622], [-10.158, -3.748, 16.618], [-0.805, 4.582, 16.626], [-5.612, 6.767, 16.63], [-13.443, 1.951, 16.622], [-1.326, 6.896, 16.628], [-9.156, 2.078, 16.607], [-12.195, -4.929, 16.629], [-2.84, 3.397, 16.616], [-7.638, 5.586, 16.6], [-10.675, -1.428, 16.62], [-4.353, -0.104, 16.604], [-12.765, 3.721, 14.77], [-6.446, 5.035, 14.77], [-9.479, -1.97, 14.77], [-14.282, 0.219, 14.77], [-3.16, -0.657, 14.77], [-7.962, 1.532, 14.77], [-1.643, 2.846, 14.77], [-7.078, -3.065, 14.77], [-2.528, 7.443, 14.77], [-5.561, 0.438, 14.77], [-10.364, 2.627, 14.77], [-13.397, -4.378, 14.77], [-4.044, 3.94, 14.77], [-11.88, -0.876, 14.77], [-13.839, -2.08, 14.582], [-7.52, -0.766, 14.582], [-12.323, 1.423, 14.582], [-1.201, 0.547, 14.582], [-6.003, 2.736, 14.582], [-10.806, 4.925, 14.582], [-4.487, 6.239, 14.582], [-11.122, 0.876, 12.751], [-4.803, 2.189, 12.751], [-9.605, 4.378, 12.751], [-12.638, -2.627, 12.751], [-3.286, 5.692, 12.751], [-6.319, -1.313, 12.751], [0.0, 0.0, 12.751], [-7.204, 3.284, 12.751], [-0.885, 4.597, 12.751], [-5.687, 6.786, 12.751], [-8.721, -0.219, 12.751], [-13.523, 1.97, 12.751], [-2.401, 1.094, 12.751], [-10.237, -3.721, 12.751], [-12.196, -4.925, 12.837], [-7.646, 5.582, 12.837], [-10.68, -1.423, 12.837], [-1.327, 6.896, 12.837], [-4.36, -0.11, 12.837], [-9.163, 2.08, 12.837], [-2.844, 3.393, 12.837], [-9.479, -1.97, 10.91], [-3.16, -0.657, 10.91], [-7.962, 1.532, 10.91], [-12.765, 3.721, 10.91], [-1.643, 2.846, 10.91], [-6.446, 5.035, 10.91], [-14.282, 0.219, 10.91], [-5.561, 0.438, 10.91], [-13.397, -4.378, 10.91], [-4.044, 3.94, 10.91], [-7.078, -3.065, 10.91], [-11.88, -0.876, 10.91], [-2.528, 7.443, 10.91], [-10.364, 2.627, 10.91], [-12.323, 1.423, 10.827], [-6.003, 2.736, 10.827], [-10.806, 4.925, 10.827], [-13.839, -2.08, 10.827], [-4.487, 6.239, 10.827], [-7.52, -0.766, 10.827], [-1.201, 0.547, 10.827], [-9.605, 4.378, 8.913], [-3.286, 5.692, 8.913], [-6.319, -1.313, 8.913], [-11.122, 0.876, 8.913], [0.0, 0.0, 8.913], [-4.803, 2.189, 8.913], [-12.638, -2.627, 8.913], [-5.687, 6.786, 8.913], [-13.523, 1.97, 8.913], [-2.401, 1.094, 8.913], [-7.204, 3.284, 8.913], [-10.237, -3.721, 8.913], [-0.885, 4.597, 8.913], [-8.721, -0.219, 8.913], [-10.68, -1.423, 9.067], [-4.36, -0.11, 9.067], [-9.163, 2.08, 9.067], [-12.196, -4.925, 9.067], [-2.844, 3.393, 9.067], [-7.646, 5.582, 9.067], [-1.327, 6.896, 9.067], [-7.962, 1.532, 7.056], [-1.643, 2.846, 7.056], [-6.446, 5.035, 7.056], [-9.479, -1.97, 7.056], [-14.282, 0.219, 7.056], [-3.16, -0.657, 7.056], [-12.765, 3.721, 7.056], [-4.044, 3.94, 7.056], [-11.88, -0.876, 7.056], [-2.528, 7.443, 7.056], [-5.561, 0.438, 7.056], [-10.364, 2.627, 7.056], [-13.397, -4.378, 7.056], [-7.078, -3.065, 7.056], [-10.806, 4.925, 7.092], [-4.487, 6.239, 7.092], [-7.52, -0.766, 7.092], [-12.323, 1.423, 7.092], [-1.201, 0.547, 7.092], [-6.003, 2.736, 7.092], [-13.839, -2.08, 7.092]]}}], "run_times": ["starting structure from the learned potential PET-MAD, 2 runs (144 to 165 atoms): 59 to 90 s each on 16 vCPUs (AMD EPYC, Intel Xeon).", "r²SCAN+rVV10 relaxation in our DFT code, 2 runs (144 to 165 atoms): 448 to 502 s each on 60 vCPUs (AMD EPYC).", "r²SCAN+rVV10 single point in our DFT code, 2 runs (144 to 165 atoms): 250 to 339 s each on 60 vCPUs (AMD EPYC).", "r²SCAN+rVV10 single points on the whole and its two parts in our DFT code, 2 runs (144 to 165 atoms): 206 to 268 s each on 60 vCPUs (AMD EPYC)."]}